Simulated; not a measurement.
{"material": "amorphous Ti₀.₈Y₀.₂O₁.₉ on monolayer MoS₂", "family": "amorphous insulators on monolayer channels", "design": {"channel": "MoS2", "host": "Ti", "guest": "Y", "share": 0.2, "nitrogen": 0}, "what": "one periodic stack of amorphous Ti₀.₈Y₀.₂O₁.₉ and monolayer MoS₂, with two interfaces", "formula": "Mo12Ti32Y8H8O80S24", "method": "A stack is periodic, with one perfect trigonal prismatic sheet of 12 formula units between the two faces of a film of the insulator. The film was melted and quenched alone by the learned potential PET-MAD, with every mass set to 25 u, and four hydrogens on each face, which extra anions balance (two H₂O in an oxide). Restraints kept it within 21 Å, the anions apart, and each hydrogen on an anion near its face. That potential, with D3's dispersion, laid the sheet on the film and set the stack's height. Then r²SCAN+rVV10 relaxed its atoms for up to about eight steps at Γ, and r²SCAN at one other k-point lined up the sheet and the film's middle by the potentials at their atoms. The insulator's edges are medians over 6 cells of the glass alone, which PET-MAD quenched and r²SCAN relaxed. They are from PBE0 with 1/ε∞ of exact exchange, in one snapshot of PET-MAD's zero-point and 300 K vibrations. The sheet is cut from the 2H crystal, as r²SCAN+rVV10 relaxes that. Its edges are the free sheet's in HSE06, each moved as spin–orbit coupling moves r²SCAN's. The code is our DFT code, but for the crystal, the spin–orbit shifts and the glass's ε∞, which are VASP's.", "check_against_measurements": {"summary": "This method failed its check, against 20 barriers for holes by photoemission on MoS₂ and WS₂ of one or more layers. A change of insulator was 1.31 eV off (root mean square), where 0.5 was allowed and predicting no change gives 1.28. The values were 1.0 eV off, and the worst, one each of TiO₂ and ZnO, 2.5 eV. Three changes of channel on silica were 0.95 eV off, against 0.57. Six conduction edges by internal photoemission were from 0.4 eV too low to 1.4 eV too high. These figures are from before hydrogen was tethered to the anions in the melt. The channel's gap, which the barrier for electrons subtracts, is unchecked, as are the density, the permittivity and the bonds.", "properties": {}}, "caveats": ["The barriers rest on the dipoles of the film's faces, which the potential and the assumed amount of hydrogen set, and the standard errors leave that out. The potential feels no long-range field, and nothing keeps a film unpolarised. So a stack's barriers are for the film's middle, between faces whose own can differ by 2 eV. An insulator that is grown on a sheet may meet it quite differently, and its screening of the sheet's gap isn't included.", "A stack has a gap if r²SCAN gives it over 0.3 eV at its one k-point. The others are averaged in, and the mean is unsound if they are the majority.", "By our own rule, a cell is partly crystallised if its cations' strongest Bragg peak is over half a perfect crystal's. Glassy ones have 0.15 to 0.4 of it, and some lie between.", "The hybrid's gaps of these glasses can miss those of real films by about 2 eV either way. Silica's is 9.9 eV against a measured 8.9 (Afanas'ev and Stesmans, 2000).", "The quick quench leaves defects in some films, such as molecules of water, or silicon with under four anions."], "against_photoemission": "This very pair wasn't compared. In the check's TiO₂ on monolayer MoS₂, the barrier for holes is within 0.1 eV of one group's measured value. In the check's TiO₂ on multilayer MoS₂, the barrier for holes is 2.49 eV above one group's measured value. Those two groups' measurements conflict by about 2.5 eV, once the calculated change with thickness is allowed for. This design may miss by another amount.", "this_stack": {"electron_barrier_ev": 1.122, "hole_barrier_ev": 1.712, "r2scan_gap_at_one_k_point_ev": 2.116}, "mean_of_all_stacks": {"electron_barrier_ev": 1.047, "hole_barrier_ev": 1.788, "percent_with_a_gap": 100.0}, "partly_crystallised": false, "strongest_bragg_peak_of_the_cations": 0.271, "closest_pair_across_without_hydrogen": {"atoms": "S–O", "angstrom": 2.86}, "hydrogens_on_no_anion": 0, "oxygens_with_two_or_more_hydrogens": 0, "quench_ps": 14.4, "structure_from_learned_potential": {"lattice_angstrom": [[11.0, 0.0, 0.0], [-5.5, 9.526, 0.0], [0.0, 0.0, 23.395]], "sites_fractional": [["Mo", 0.1782, 0.6805, 0.0567], ["S", 0.8445, 0.3467, 0.9899], ["S", 0.8446, 0.348, 0.1231], ["Mo", 0.3458, 0.0148, 0.0562], ["S", 0.0116, 0.6802, 0.9897], ["S", 0.0102, 0.6832, 0.1211], ["Mo", 0.1775, 0.1819, 0.0563], ["S", 0.8427, 0.8475, 0.9894], ["S", 0.8451, 0.8486, 0.1224], ["Mo", 0.3438, 0.5134, 0.0572], ["S", 0.0109, 0.1813, 0.99], ["S", 0.0111, 0.1809, 0.123], ["Mo", 0.5125, 0.8475, 0.0581], ["S", 0.1781, 0.5138, 0.9905], ["S", 0.1768, 0.514, 0.1235], ["Mo", 0.5098, 0.3463, 0.0565], ["S", 0.179, 0.0159, 0.9897], ["S", 0.1779, 0.0148, 0.1216], ["Mo", 0.6772, 0.6803, 0.0565], ["S", 0.3444, 0.3483, 0.9903], ["S", 0.3435, 0.3467, 0.1232], ["Mo", 0.8448, 0.0147, 0.0564], ["S", 0.5101, 0.6804, 0.9907], ["S", 0.5112, 0.6795, 0.124], ["Mo", 0.6784, 0.1811, 0.0567], ["S", 0.3478, 0.8469, 0.9917], ["S", 0.3439, 0.8488, 0.1233], ["Mo", 0.8435, 0.5129, 0.0559], ["S", 0.5122, 0.1812, 0.9899], ["S", 0.5116, 0.1808, 0.123], ["Mo", 0.0104, 0.8484, 0.0551], ["S", 0.676, 0.513, 0.9901], ["S", 0.6771, 0.5127, 0.1223], ["Mo", 0.0108, 0.3471, 0.0567], ["S", 0.6773, 0.0137, 0.9906], ["S", 0.6798, 0.0159, 0.1236], ["O", 0.995, 0.5979, 0.2378], ["O", 0.9431, 0.8006, 0.778], ["O", 0.5796, 0.99, 0.7112], ["Ti", 0.2465, 0.672, 0.7527], ["Y", 0.0809, 0.285, 0.757], ["Ti", 0.1853, 0.5017, 0.3987], ["Ti", 0.6567, 0.6743, 0.3131], ["O", 0.9243, 0.5826, 0.3472], ["O", 0.9006, 0.6879, 0.4408], ["Ti", 0.7867, 0.9923, 0.5304], ["O", 0.8706, 0.0086, 0.3822], ["O", 0.2327, 0.7109, 0.6707], ["O", 0.3991, 0.656, 0.714], ["Y", 0.3974, 0.3378, 0.3374], ["O", 0.6784, 0.8161, 0.6981], ["Ti", 0.7853, 0.4544, 0.564], ["O", 0.0812, 0.7295, 0.5481], ["O", 0.4676, 0.413, 0.4197], ["O", 0.0851, 0.1986, 0.5657], ["O", 0.9015, 0.301, 0.7132], ["Ti", 0.3942, 0.6995, 0.3137], ["O", 0.632, 0.8306, 0.318], ["Y", 0.6718, 0.6415, 0.6324], ["Ti", 0.4039, 0.5136, 0.757], ["O", 0.6136, 0.9107, 0.4996], ["O", 0.7613, 0.6658, 0.2435], ["O", 0.8539, 0.632, 0.6905], ["Ti", 0.1006, 0.0748, 0.6345], ["O", 0.3994, 0.8036, 0.7999], ["O", 0.3969, 0.6651, 0.4016], ["Ti", 0.9669, 0.8211, 0.5375], ["O", 0.2142, 0.3663, 0.359], ["O", 0.0164, 0.1305, 0.6821], ["Ti", 0.1923, 0.0026, 0.3188], ["O", 0.6841, 0.8276, 0.5868], ["O", 0.5449, 0.6306, 0.5096], ["Ti", 0.7622, 0.5299, 0.3877], ["O", 0.6749, 0.2922, 0.5203], ["O", 0.2858, 0.237, 0.6391], ["Ti", 0.8828, 0.4644, 0.7072], ["Ti", 0.0509, 0.193, 0.3675], ["Ti", 0.1386, 0.6212, 0.5201], ["O", 0.1401, 0.9444, 0.6726], ["O", 0.7449, 0.3727, 0.4155], ["Ti", 0.3347, 0.9405, 0.8221], ["Ti", 0.4965, 0.747, 0.5506], ["Y", 0.7307, 0.5881, 0.7857], ["O", 0.4242, 0.0744, 0.4827], ["O", 0.4423, 0.1767, 0.7178], ["O", 0.9139, 0.2251, 0.8223], ["O", 0.5977, 0.4057, 0.6013], ["O", 0.0655, 0.9248, 0.3988], ["Ti", 0.9524, 0.7124, 0.2783], ["O", 0.5052, 0.1077, 0.819], ["Ti", 0.8457, 0.3086, 0.459], ["Y", 0.4538, 0.9069, 0.4388], ["O", 0.6636, 0.074, 0.3986], ["Ti", 0.5766, 0.8285, 0.7656], ["O", 0.6356, 0.4818, 0.3281], ["O", 0.1162, 0.6094, 0.4369], ["O", 0.4207, 0.8828, 0.344], ["O", 0.9506, 0.9065, 0.5984], ["O", 0.6674, 0.6779, 0.4012], ["Ti", 0.4831, 0.5744, 0.4402], ["Ti", 0.6528, 0.9348, 0.6473], ["O", 0.3, 0.3125, 0.7699], ["O", 0.5551, 0.6474, 0.7959], ["O", 0.2567, 0.4532, 0.4703], ["O", 0.3986, 0.7885, 0.246], ["Ti", 0.486, 0.2101, 0.5368], ["O", 0.0383, 0.5992, 0.7485], ["O", 0.2341, 0.8455, 0.8844], ["O", 0.1472, 0.5098, 0.5791], ["Ti", 0.2402, 0.0387, 0.4503], ["O", 0.3393, 0.7363, 0.5151], ["O", 0.1318, 0.1332, 0.3141], ["Y", 0.9806, 0.2929, 0.6189], ["Ti", 0.4001, 0.2178, 0.7915], ["O", 0.7923, 0.5621, 0.8667], ["O", 0.5213, 0.4762, 0.7027], ["O", 0.3366, 0.0492, 0.2675], ["O", 0.6325, 0.0739, 0.2766], ["Ti", 0.277, 0.579, 0.6398], ["Ti", 0.2009, 0.2769, 0.5022], ["O", 0.8644, 0.4225, 0.6257], ["O", 0.8572, 0.7735, 0.3334], ["O", 0.2301, 0.5083, 0.7875], ["O", 0.8488, 0.1636, 0.4979], ["O", 0.8095, 0.6315, 0.5598], ["O", 0.3509, 0.2559, 0.5144], ["O", 0.3245, 0.1204, 0.3742], ["O", 0.0465, 0.8984, 0.2466], ["Ti", 0.459, 0.2993, 0.6587], ["Y", 0.3619, 0.953, 0.6672], ["Ti", 0.0665, 0.7359, 0.3989], ["O", 0.8611, 0.8896, 0.4899], ["Ti", 0.446, 0.9626, 0.2741], ["Ti", 0.7201, 0.0305, 0.337], ["O", 0.4376, 0.5998, 0.6066], ["O", 0.13, 0.1666, 0.4392], ["O", 0.1352, 0.9761, 0.5142], ["Ti", 0.0334, 0.7811, 0.724], ["O", 0.2365, 0.8688, 0.4337], ["O", 0.1294, 0.8056, 0.3234], ["O", 0.4816, 0.8696, 0.612], ["O", 0.2068, 0.5853, 0.3267], ["O", 0.7859, 0.0842, 0.605], ["O", 0.7357, 0.3892, 0.7534], ["O", 0.9054, 0.1885, 0.3127], ["O", 0.9961, 0.3371, 0.4111], ["O", 0.1754, 0.4191, 0.6775], ["O", 0.2597, 0.0658, 0.8212], ["O", 0.9314, 0.4525, 0.5124], ["O", 0.232, 0.8534, 0.7547], ["Y", 0.7099, 0.1678, 0.7757], ["O", 0.6931, 0.9626, 0.8071], ["O", 0.4464, 0.1317, 0.6071], ["Ti", 0.8674, 0.8513, 0.4091], ["O", 0.5314, 0.3822, 0.8311], ["O", 0.4602, 0.5671, 0.2997], ["H", 0.7147, 0.5938, 0.2148], ["H", 0.0589, 0.5747, 0.2572], ["H", 0.9077, 0.2687, 0.2952], ["H", 0.1027, 0.9216, 0.2123], ["H", 0.8854, 0.6074, 0.8823], ["H", 0.5907, 0.3879, 0.8629], ["H", 0.8945, 0.1563, 0.8517], ["H", 0.1773, 0.8799, 0.9015]]}, "structure_after_r2scan": {"lattice_angstrom": [[11.0, 0.0, 0.0], [-5.5, 9.526, 0.0], [0.0, 0.0, 23.395]], "sites_fractional": [["Mo", 0.1763, 0.7184, 0.0531], ["S", 0.8424, 0.3842, 0.9854], ["S", 0.8422, 0.3846, 0.1192], ["Mo", 0.3427, 0.0511, 0.053], ["S", 0.0088, 0.7172, 0.9861], ["S", 0.0078, 0.7185, 0.1185], ["Mo", 0.1754, 0.218, 0.0523], ["S", 0.8414, 0.8845, 0.9855], ["S", 0.8422, 0.8847, 0.1193], ["Mo", 0.3424, 0.5514, 0.0527], ["S", 0.0088, 0.2183, 0.9856], ["S", 0.0091, 0.2182, 0.1193], ["Mo", 0.5099, 0.8847, 0.0538], ["S", 0.1761, 0.5525, 0.9859], ["S", 0.176, 0.5513, 0.1196], ["Mo", 0.5078, 0.3835, 0.0522], ["S", 0.1764, 0.051, 0.9856], ["S", 0.1747, 0.0512, 0.119], ["Mo", 0.6754, 0.7178, 0.0526], ["S", 0.3418, 0.3848, 0.9855], ["S", 0.3417, 0.384, 0.1192], ["Mo", 0.8424, 0.0514, 0.0526], ["S", 0.509, 0.7187, 0.9861], ["S", 0.5094, 0.7168, 0.12], ["Mo", 0.6758, 0.2181, 0.0524], ["S", 0.3452, 0.8852, 0.9875], ["S", 0.3428, 0.8853, 0.1204], ["Mo", 0.8416, 0.5504, 0.0521], ["S", 0.5085, 0.2169, 0.9855], ["S", 0.5094, 0.2182, 0.1194], ["Mo", 0.0082, 0.8846, 0.052], ["S", 0.6743, 0.5508, 0.9857], ["S", 0.6742, 0.5494, 0.1184], ["Mo", 0.0092, 0.3851, 0.0526], ["S", 0.675, 0.0505, 0.986], ["S", 0.677, 0.0526, 0.1198], ["O", 0.0233, 0.5998, 0.2344], ["O", 0.93, 0.7856, 0.7799], ["O", 0.566, 0.9778, 0.7122], ["Ti", 0.2342, 0.6577, 0.7542], ["Y", 0.064, 0.2709, 0.7598], ["Ti", 0.204, 0.4976, 0.3961], ["Ti", 0.6802, 0.666, 0.3105], ["O", 0.9467, 0.5797, 0.3441], ["O", 0.9185, 0.6831, 0.4404], ["Ti", 0.7978, 0.976, 0.5366], ["O", 0.8809, 0.0016, 0.3825], ["O", 0.2284, 0.6996, 0.6719], ["O", 0.3874, 0.6379, 0.7181], ["Y", 0.4159, 0.3338, 0.3407], ["O", 0.6648, 0.8034, 0.7006], ["Ti", 0.8494, 0.4801, 0.5532], ["O", 0.043, 0.662, 0.54], ["O", 0.4702, 0.4107, 0.4242], ["O", 0.0729, 0.1825, 0.5678], ["O", 0.8842, 0.2852, 0.7127], ["Ti", 0.4197, 0.6983, 0.3152], ["O", 0.6546, 0.8254, 0.3185], ["Y", 0.6533, 0.6187, 0.6329], ["Ti", 0.3904, 0.4971, 0.7633], ["O", 0.6198, 0.8981, 0.5028], ["O", 0.7906, 0.665, 0.2424], ["O", 0.838, 0.6176, 0.6919], ["Ti", 0.0821, 0.057, 0.6372], ["O", 0.387, 0.7908, 0.8], ["O", 0.406, 0.6462, 0.4027], ["Ti", 0.955, 0.7996, 0.5356], ["O", 0.2293, 0.3575, 0.3608], ["O", 0.9971, 0.1121, 0.6851], ["Ti", 0.2115, 0.0032, 0.324], ["O", 0.677, 0.8136, 0.5907], ["O", 0.5387, 0.6173, 0.5135], ["Ti", 0.7912, 0.5289, 0.3878], ["O", 0.6837, 0.3249, 0.5295], ["O", 0.2615, 0.2156, 0.6439], ["Ti", 0.8684, 0.4497, 0.7061], ["Ti", 0.0609, 0.1837, 0.3669], ["Ti", 0.1453, 0.5826, 0.5152], ["O", 0.1189, 0.9211, 0.6713], ["O", 0.7673, 0.3739, 0.4188], ["Ti", 0.3141, 0.9211, 0.8234], ["Ti", 0.4927, 0.7386, 0.5525], ["Y", 0.7182, 0.5721, 0.787], ["O", 0.4404, 0.0882, 0.4894], ["O", 0.4208, 0.1563, 0.7222], ["O", 0.8961, 0.2219, 0.8239], ["O", 0.5383, 0.3927, 0.601], ["O", 0.0821, 0.9231, 0.3989], ["Ti", 0.9815, 0.7086, 0.2788], ["O", 0.4858, 0.0898, 0.8225], ["Ti", 0.8515, 0.2685, 0.4473], ["Y", 0.4777, 0.9305, 0.4468], ["O", 0.6969, 0.0944, 0.4035], ["Ti", 0.5659, 0.8147, 0.7678], ["O", 0.6527, 0.4802, 0.3306], ["O", 0.1253, 0.5981, 0.4317], ["O", 0.4653, 0.8893, 0.3512], ["O", 0.939, 0.9057, 0.5907], ["O", 0.6903, 0.6756, 0.4015], ["Ti", 0.5178, 0.5842, 0.4399], ["Ti", 0.645, 0.9249, 0.6496], ["O", 0.2813, 0.2943, 0.7739], ["O", 0.5455, 0.6358, 0.7997], ["O", 0.2223, 0.4404, 0.4767], ["O", 0.4183, 0.7957, 0.2506], ["Ti", 0.4976, 0.235, 0.5472], ["O", 0.0242, 0.5839, 0.7471], ["O", 0.2013, 0.8041, 0.8803], ["O", 0.1481, 0.4926, 0.5822], ["Ti", 0.2587, 0.0497, 0.4603], ["O", 0.338, 0.7269, 0.5144], ["O", 0.1485, 0.1291, 0.3137], ["Y", 0.9713, 0.2814, 0.6212], ["Ti", 0.3806, 0.1976, 0.795], ["O", 0.7871, 0.5338, 0.8646], ["O", 0.5063, 0.4612, 0.7083], ["O", 0.3714, 0.0653, 0.2797], ["O", 0.6547, 0.0743, 0.2791], ["Ti", 0.2703, 0.5646, 0.6441], ["Ti", 0.1861, 0.2663, 0.5049], ["O", 0.8715, 0.4244, 0.6237], ["O", 0.8755, 0.7653, 0.3335], ["O", 0.217, 0.495, 0.7911], ["O", 0.8573, 0.137, 0.4957], ["O", 0.8016, 0.6211, 0.5627], ["O", 0.3287, 0.2279, 0.5142], ["O", 0.3331, 0.1218, 0.3832], ["O", 0.0816, 0.8982, 0.2509], ["Ti", 0.4361, 0.2863, 0.6636], ["Y", 0.3545, 0.9432, 0.6692], ["Ti", 0.0954, 0.7419, 0.4015], ["O", 0.8591, 0.8679, 0.4879], ["Ti", 0.4679, 0.9662, 0.2815], ["Ti", 0.7291, 0.0193, 0.3392], ["O", 0.4321, 0.5942, 0.61], ["O", 0.1245, 0.1557, 0.4418], ["O", 0.1343, 0.9393, 0.515], ["Ti", 0.0169, 0.7638, 0.7251], ["O", 0.2588, 0.8716, 0.4352], ["O", 0.1565, 0.8061, 0.3255], ["O", 0.4772, 0.8643, 0.6122], ["O", 0.2316, 0.5848, 0.3245], ["O", 0.7807, 0.0719, 0.6055], ["O", 0.7181, 0.3736, 0.7511], ["O", 0.9112, 0.1603, 0.3073], ["O", 0.0005, 0.3174, 0.4006], ["O", 0.1616, 0.404, 0.6819], ["O", 0.2375, 0.0416, 0.823], ["O", 0.9468, 0.4077, 0.5073], ["O", 0.2181, 0.8382, 0.7544], ["Y", 0.6908, 0.155, 0.7773], ["O", 0.6806, 0.953, 0.8085], ["O", 0.45, 0.1334, 0.6125], ["Ti", 0.887, 0.8475, 0.4081], ["O", 0.5162, 0.368, 0.8317], ["O", 0.4818, 0.566, 0.2996], ["H", 0.7458, 0.5993, 0.2112], ["H", 0.0825, 0.5687, 0.2525], ["H", 0.908, 0.233, 0.2854], ["H", 0.0685, 0.9438, 0.2183], ["H", 0.8789, 0.5527, 0.8762], ["H", 0.574, 0.3732, 0.864], ["H", 0.8822, 0.1635, 0.8568], ["H", 0.1207, 0.8133, 0.8897]]}, "definitions": "The barrier for holes is the channel's valence edge less the insulator's, and that for electrons is the insulator's conduction edge less the channel's. By our own rule, the glass's valence edge passes over one filled level for every 20 anions, which in oxides usually puts it 0.2 to 0.7 eV under the highest, and with nitrogen can put it further. Its conduction edge passes over up to as many empty levels that are spread over fewer than ten atoms.", "run_times": ["r²SCAN and HSE06 on the channel in our DFT code, 2 runs (3 to 12 atoms): 8 to 30 s each on 16 vCPUs (AMD EPYC, Intel Xeon).", "melt, quench and vibrations of the glass with PET-MAD, 6 runs (116 atoms): 1,840 to 1,941 s each on 4 vCPUs (AMD EPYC).", "r²SCAN relaxation of the glass in our DFT code, 6 runs (116 atoms): 172 to 366 s each on 16 vCPUs (AMD EPYC).", "levels of the glass in our DFT code, once with HSE06 and twice with dielectric-dependent PBE0, 6 runs (116 atoms): 298 to 775 s each on 16 vCPUs (AMD EPYC, Intel Xeon).", "melt and quench of the film with PET-MAD, 16 runs (128 atoms): 1,854 to 2,181 s each on 4 vCPUs (AMD EPYC).", "relaxation of the sheet on the film with PET-MAD and D3, 16 runs (164 atoms): 467 to 1,077 s each on 4 vCPUs (AMD EPYC).", "r²SCAN+rVV10 relaxation of the stack in our DFT code, 16 runs (164 atoms): 61 to 167 s each on 16 vCPUs (AMD EPYC, Intel Xeon)."]}